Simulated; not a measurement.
{"material": "amorphous In₀.₆Pr₀.₄O₁.₅ on 4H-SiC", "family": "amorphous insulators on GaN and silicon carbide", "design": {"channel": "4H-SiC", "host": "In", "guest": "Pr", "share": 0.4, "nitrogen": 0}, "what": "one cell of amorphous In₀.₆Pr₀.₄O₁.₅", "formula": "In25Pr17O63", "method": "Quenched from the melt with the learned potential PET-MAD, which also gave the vibrations, and relaxed with its cell in r²SCAN (our DFT code). The gap with vibrations is from one snapshot, so its difference from the gap at rest is noisy. A gap is at Γ. It passes over one filled level for every 20 anions, and up to as many empty ones that are spread over fewer than ten atoms. The optical permittivity is from r²SCAN in VASP.", "check_against_measurements": {"summary": "Barriers for holes were compared with 18 photoemission values from three groups, mostly of simple oxides on GaN. A change of insulator within one group's values was 0.63 eV off, against 1.03 eV for predicting no change, but among the metal oxides alone it was hardly better than predicting no change. Barriers for electrons failed the same check (1.6 eV off, no better than no change), and oxynitrides, the interface's own dipole and the other properties are unchecked.", "properties": {"barrier for holes": {"bar": "missed, with an error in a change of 0.63 eV, where 0.5 was allowed and predicting no change gives 1.03", "least_change_taken_as_resolved": "0.65 eV"}}, "failed": {"barrier for electrons": "an error in a change of 1.63 eV, against a bar of 0.50 and 1.60 for predicting no change"}}, "known_limit": "Against 12 measured cases on GaN and SiC, ten of this method's conduction edges were within about 0.8 eV, as often high as low. MgO's was about 3 eV too low, and that of an oxide of Al and Ti 1.5 eV too high. So a change in the barrier for electrons between insulators was no better than predicting none. Where our DFT code holds a lanthanide's 4f shell in the core, it uses pslibrary's PAW files with an added f projector. That projector was set by agreement with VASP, so a repeat in VASP isn't wholly independent.", "caveats": ["The learned potential treated Pr as La. DFT has Pr with its 4f shell in the core, so the edges leave out any 4f levels.", "By our own rule, a cell is partly crystallised if its cations' strongest Bragg peak is over half a perfect crystal's. Glassy ones have 0.15 to 0.4 of it, and some lie between.", "The hybrid's gaps of these glasses can miss those of real films by about 2 eV either way. Silica's is 9.9 eV against a measured 8.9 (Afanas'ev and Stesmans, 2000), and MgO's barriers on GaN are 2.3 eV for holes and 0.1 for electrons, against a measured 1.2 and 2.8 (Supardan and colleagues, 2019)."], "quench_ps": 13.8, "partly_crystallised": false, "density_g_cm3": 6.469, "optical_permittivity_zz": 4.208, "gap_ev": {"r2scan": 2.067, "hse06": 3.017, "dielectric_dependent_pbe0": 3.636, "dielectric_dependent_pbe0_with_vibrations": 3.489}, "cations": {"In": {"anions_around": 5.04, "median_bond_angstrom": 2.133}, "Pr": {"anions_around": 6.647, "median_bond_angstrom": 2.462}}, "largest_force_left_ev_angstrom": 0.047, "structure_from_learned_potential": {"lattice_angstrom": [[11.763, 0.0, 0.0], [0.0, 11.763, 0.0], [0.0, 0.0, 11.763]], "sites_fractional": [["O", 0.8954, 0.9261, 0.8934], ["Pr", 0.6082, 0.1165, 0.2344], ["O", 0.5515, 0.5781, 0.7975], ["O", 0.7305, 0.6629, 0.4403], ["O", 0.5585, 0.7411, 0.5622], ["O", 0.2259, 0.147, 0.5643], ["In", 0.6901, 0.4136, 0.2625], ["In", 0.2806, 0.545, 0.5496], ["In", 0.056, 0.9831, 0.9387], ["In", 0.9615, 0.4797, 0.1035], ["In", 0.3309, 0.8471, 0.31], ["In", 0.5608, 0.6547, 0.3999], ["In", 0.1869, 0.3189, 0.1789], ["O", 0.1097, 0.3899, 0.0242], ["O", 0.094, 0.8146, 0.9035], ["O", 0.484, 0.1994, 0.4144], ["In", 0.1287, 0.2226, 0.925], ["O", 0.2804, 0.4741, 0.3877], ["O", 0.7008, 0.9378, 0.195], ["Pr", 0.708, 0.6056, 0.6621], ["O", 0.1476, 0.6504, 0.4857], ["O", 0.3568, 0.7652, 0.151], ["Pr", 0.4001, 0.5668, 0.1982], ["In", 0.336, 0.1033, 0.4274], ["O", 0.2039, 0.5811, 0.1694], ["O", 0.0669, 0.6051, 0.7904], ["O", 0.5148, 0.833, 0.9141], ["O", 0.1117, 0.2984, 0.7741], ["O", 0.7656, 0.787, 0.7159], ["Pr", 0.8094, 0.7332, 0.2125], ["Pr", 0.9029, 0.7177, 0.8792], ["In", 0.436, 0.7095, 0.8246], ["O", 0.2519, 0.121, 0.2744], ["Pr", 0.7147, 0.8754, 0.5208], ["O", 0.8987, 0.5775, 0.5896], ["O", 0.9731, 0.6559, 0.3242], ["O", 0.1352, 0.0685, 0.8052], ["O", 0.3853, 0.7024, 0.4063], ["In", 0.3919, 0.7987, 0.5689], ["O", 0.8065, 0.3974, 0.3933], ["Pr", 0.4555, 0.3041, 0.0205], ["O", 0.4019, 0.392, 0.5813], ["Pr", 0.6812, 0.1947, 0.5638], ["In", 0.9012, 0.196, 0.1193], ["O", 0.1761, 0.9769, 0.0791], ["Pr", 0.012, 0.1164, 0.6116], ["O", 0.153, 0.874, 0.6372], ["In", 0.0967, 0.0269, 0.2446], ["O", 0.3402, 0.9348, 0.47], ["O", 0.9757, 0.1468, 0.9632], ["In", 0.4182, 0.3618, 0.3941], ["O", 0.935, 0.9919, 0.1568], ["O", 0.3562, 0.3542, 0.2096], ["Pr", 0.2128, 0.4943, 0.8768], ["O", 0.5437, 0.4813, 0.3498], ["O", 0.4388, 0.9755, 0.2397], ["O", 0.2812, 0.6779, 0.9058], ["O", 0.2614, 0.214, 0.0385], ["O", 0.382, 0.883, 0.7276], ["O", 0.482, 0.0891, 0.0334], ["In", 0.5152, 0.4072, 0.7397], ["O", 0.8039, 0.5466, 0.832], ["O", 0.8234, 0.1961, 0.2841], ["O", 0.9767, 0.649, 0.0604], ["O", 0.6372, 0.0236, 0.6525], ["O", 0.8561, 0.8499, 0.377], ["In", 0.8691, 0.5569, 0.4218], ["In", 0.9566, 0.2891, 0.3609], ["In", 0.3293, 0.0628, 0.1178], ["Pr", 0.0375, 0.8232, 0.4669], ["O", 0.0114, 0.0428, 0.4057], ["O", 0.5963, 0.3048, 0.1702], ["In", 0.1753, 0.7465, 0.7594], ["Pr", 0.1643, 0.7551, 0.084], ["O", 0.3763, 0.1439, 0.7432], ["In", 0.7955, 0.9686, 0.7474], ["O", 0.0507, 0.2077, 0.2177], ["In", 0.8477, 0.016, 0.3194], ["O", 0.5887, 0.6949, 0.2287], ["O", 0.1904, 0.4511, 0.6634], ["O", 0.3649, 0.3749, 0.8294], ["In", 0.7844, 0.9614, 0.0317], ["Pr", 0.5412, 0.8404, 0.1051], ["O", 0.7445, 0.1343, 0.0675], ["In", 0.2792, 0.2882, 0.6808], ["O", 0.9904, 0.2975, 0.5297], ["O", 0.6986, 0.0353, 0.8806], ["O", 0.1528, 0.8552, 0.2918], ["O", 0.0409, 0.4238, 0.2652], ["O", 0.7825, 0.5328, 0.1705], ["O", 0.856, 0.3545, 0.0324], ["Pr", 0.6741, 0.518, 0.978], ["O", 0.6543, 0.3792, 0.6398], ["O", 0.7534, 0.776, 0.0259], ["O", 0.7005, 0.0546, 0.4184], ["In", 0.132, 0.5686, 0.3292], ["Pr", 0.9923, 0.4415, 0.6818], ["In", 0.2612, 0.0125, 0.6911], ["O", 0.6113, 0.3419, 0.8921], ["O", 0.4856, 0.5053, 0.0379], ["O", 0.8952, 0.9532, 0.5997], ["Pr", 0.7757, 0.2277, 0.887], ["O", 0.8337, 0.1685, 0.7011], ["O", 0.3259, 0.6668, 0.6745], ["Pr", 0.5115, 0.0152, 0.8243]]}, "structure_after_r2scan": {"lattice_angstrom": [[11.773, 0.087, 0.076], [0.087, 11.881, -0.274], [0.076, -0.274, 11.522]], "sites_fractional": [["O", 0.8938, 0.9172, 0.9027], ["Pr", 0.6051, 0.1118, 0.2393], ["O", 0.5536, 0.5779, 0.792], ["O", 0.7336, 0.6673, 0.4449], ["O", 0.5557, 0.7447, 0.5665], ["O", 0.2223, 0.1472, 0.5645], ["In", 0.688, 0.4137, 0.2523], ["In", 0.267, 0.5355, 0.5571], ["In", 0.0562, 0.9811, 0.9431], ["In", 0.9577, 0.4846, 0.1061], ["In", 0.3378, 0.8574, 0.3029], ["In", 0.5641, 0.6576, 0.4005], ["In", 0.1825, 0.3286, 0.1752], ["O", 0.1043, 0.3937, 0.017], ["O", 0.0904, 0.8127, 0.9033], ["O", 0.481, 0.2023, 0.3981], ["In", 0.1233, 0.2227, 0.9182], ["O", 0.2799, 0.4791, 0.3855], ["O", 0.702, 0.9233, 0.1799], ["Pr", 0.7107, 0.6092, 0.6573], ["O", 0.1434, 0.6528, 0.4934], ["O", 0.3594, 0.7618, 0.1445], ["Pr", 0.3977, 0.5719, 0.2041], ["In", 0.3405, 0.1087, 0.4312], ["O", 0.2026, 0.58, 0.1603], ["O", 0.0634, 0.6055, 0.7942], ["O", 0.5177, 0.8373, 0.9034], ["O", 0.0991, 0.2794, 0.7586], ["O", 0.7733, 0.7866, 0.713], ["Pr", 0.8049, 0.7316, 0.2071], ["Pr", 0.9017, 0.7134, 0.8814], ["In", 0.4354, 0.7126, 0.8162], ["O", 0.2592, 0.1139, 0.2746], ["Pr", 0.712, 0.877, 0.5238], ["O", 0.8967, 0.5578, 0.585], ["O", 0.9753, 0.6655, 0.3217], ["O", 0.1317, 0.0601, 0.8045], ["O", 0.3879, 0.7108, 0.3933], ["In", 0.3823, 0.7964, 0.5625], ["O", 0.8064, 0.4077, 0.3809], ["Pr", 0.4534, 0.3086, 0.0202], ["O", 0.3949, 0.3887, 0.579], ["Pr", 0.7229, 0.1993, 0.5654], ["In", 0.9066, 0.1945, 0.1336], ["O", 0.1817, 0.9734, 0.078], ["Pr", 0.0182, 0.1172, 0.6219], ["O", 0.1624, 0.8679, 0.6289], ["In", 0.1039, 0.0296, 0.249], ["O", 0.3562, 0.9423, 0.4692], ["O", 0.9769, 0.1431, 0.9703], ["In", 0.4206, 0.3649, 0.3865], ["O", 0.9404, 0.9976, 0.1615], ["O", 0.352, 0.3618, 0.2022], ["Pr", 0.2129, 0.5008, 0.8828], ["O", 0.5411, 0.4872, 0.3473], ["O", 0.4476, 0.9742, 0.2206], ["O", 0.2812, 0.6806, 0.9044], ["O", 0.2554, 0.2156, 0.035], ["O", 0.3825, 0.8834, 0.7266], ["O", 0.4803, 0.1014, 0.0204], ["In", 0.5161, 0.4051, 0.7369], ["O", 0.8158, 0.5354, 0.8214], ["O", 0.8275, 0.1922, 0.3051], ["O", 0.9738, 0.6535, 0.0647], ["O", 0.6495, 0.0294, 0.6574], ["O", 0.851, 0.8521, 0.374], ["In", 0.8742, 0.5628, 0.4136], ["In", 0.9548, 0.3004, 0.3704], ["In", 0.3314, 0.0669, 0.108], ["Pr", 0.0359, 0.8285, 0.4623], ["O", 0.0198, 0.0357, 0.4132], ["O", 0.5875, 0.2981, 0.1771], ["In", 0.1709, 0.7429, 0.7535], ["Pr", 0.1672, 0.7571, 0.0826], ["O", 0.3736, 0.1411, 0.7442], ["In", 0.8018, 0.9699, 0.753], ["O", 0.0572, 0.2136, 0.2312], ["In", 0.8542, 0.0177, 0.3308], ["O", 0.594, 0.6935, 0.2284], ["O", 0.1823, 0.4461, 0.6755], ["O", 0.3629, 0.3772, 0.8316], ["In", 0.7868, 0.973, 0.0356], ["Pr", 0.5444, 0.827, 0.0963], ["O", 0.7468, 0.1392, 0.0858], ["In", 0.278, 0.2859, 0.6836], ["O", 0.9437, 0.2819, 0.5447], ["O", 0.6988, 0.0359, 0.8902], ["O", 0.1579, 0.8554, 0.2903], ["O", 0.0389, 0.4321, 0.2713], ["O", 0.7801, 0.5349, 0.1683], ["O", 0.8588, 0.348, 0.0496], ["Pr", 0.6725, 0.5357, 0.9751], ["O", 0.6542, 0.3719, 0.6312], ["O", 0.7338, 0.7268, 0.0118], ["O", 0.6937, 0.0482, 0.4151], ["In", 0.1351, 0.5783, 0.3273], ["Pr", 0.9753, 0.4386, 0.7031], ["In", 0.2635, 0.0105, 0.6882], ["O", 0.6089, 0.3412, 0.8877], ["O", 0.4886, 0.5095, 0.041], ["O", 0.8984, 0.9551, 0.5984], ["Pr", 0.7671, 0.2284, 0.906], ["O", 0.8426, 0.1655, 0.7252], ["O", 0.3255, 0.6656, 0.6695], ["Pr", 0.5143, 0.0163, 0.8196]]}, "run_times": ["r²SCAN and HSE06 on the channel's crystal in our DFT code (8 atoms): 8 s on 16 vCPUs (Intel Xeon).", "melt, quench and vibrations of the glass with PET-MAD, 6 runs (105 atoms): 1,706 to 2,085 s each on 4 vCPUs (AMD EPYC).", "r²SCAN relaxation of the glass in our DFT code, 6 runs (105 atoms): 216 to 1,090 s each on 16 vCPUs (AMD EPYC, Intel Xeon).", "levels of the glass in our DFT code, once with HSE06 and twice with dielectric-dependent PBE0, 6 runs (105 atoms): 277 to 607 s each on 16 vCPUs (AMD EPYC, Intel Xeon).", "melt and quench of the insulator on the channel with PET-MAD, 10 runs (280 atoms): 683 to 3,486 s each on 16 vCPUs (AMD EPYC, Intel Xeon).", "r²SCAN relaxation of the stack in our DFT code, 10 runs (376 atoms): 367 to 874 s each on 16 vCPUs (AMD EPYC, Intel Xeon)."]}